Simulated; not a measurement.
{"formula": "Cu6TaNbTe8", "space_group": "P-4m2", "property": "dielectric response", "method": {"name": "r²SCAN perturbation theory for the field, and r²SCAN+rVV10 finite displacements for the vibrations, at 0 K", "program": "dft", "known_error": "In our tests against measurements, in r²SCAN, electronic permittivities over 5, in transition metals' compounds, were typically 16% too high (12 crystals), and static ones under 20 in those compounds were 13% off (10, mostly measured at room temperature)."}, "notes": ["In our tests on crystals that have gaps under 1.5 eV and no Pb or Bi, the electronic permittivity was up to 40% off.", "Our six compounds of Cu had electronic permittivities 15 to 38% too high.", "The indices and the reflectance, at normal incidence, hold well below the gap and above the vibrations, and the polarisability is by Clausius and Mossotti's relation.", "Tensors have x along a and y in the plane of a and b, and a Born tensor is that of the atom at its site's listed position, with a row for each direction of the field. An element's sites are numbered in the structure's order.", "The listed frequencies are harmonic, at Γ and transverse, with each degenerate set given once. Stability away from Γ wasn't calculated.", "The static permittivity is for a cell that keeps its shape, so it leaves out any part from a piezoelectric strain.", "The values leave out spin–orbit coupling.", "The remaining notes are on the crystal's structure and ground state.", "r²SCAN+rVV10 puts Cu's and Ag's filled d levels too high, so such a compound's gap is typically 0.6 to 1.1 eV too narrow, and can close."], "caution": "Some of these results are doubtful; see the notes after them.", "structure": {"cell": {"a": 8.347, "c": 5.902}, "sites": [["Cu", "1a", 0, 0, 0], ["Cu", "1b", 0.5, 0.5, 0], ["Cu", "4i", 0.2504, 0.2504, 0.5], ["Ta", "1c", 0.5, 0.5, 0.5], ["Nb", "1d", 0, 0, 0.5], ["Te", "4j", 0.2594, 0, 0.2408], ["Te", "4k", 0.2407, 0.5, 0.2405]], "relaxed_in": "r²SCAN+rVV10", "starting_structure": "a calculated one from the Materials Project"}, "values": {"static_permittivity": 9.49, "electronic_permittivity": 9.15, "ionic_permittivity": 0.34, "refractive_index": 3.02, "principal_refractive_indices": [3.024, 3.024, 3.025], "birefringence": 0.0, "reflectance_below_the_gap": 0.253, "electronic_polarisability_Å3_per_formula_unit": 71.8, "static_permittivity_tensor": [[9.48, 0, 0], [0, 9.48, 0], [0, 0, 9.49]], "electronic_permittivity_tensor": [[9.15, 0, 0], [0, 9.15, 0], [0, 0, 9.15]], "born_charges_e": [{"site": "Cu1", "mean": 0.22, "tensor": [[0.2, 0, 0], [0, 0.2, 0], [0, 0, 0.27]]}, {"site": "Cu2", "mean": 0.24, "tensor": [[0.21, 0, 0], [0, 0.21, 0], [0, 0, 0.29]]}, {"site": "Cu3", "mean": 0.23, "tensor": [[0.24, 0.04, 0.02], [0.04, 0.24, -0.02], [0.02, -0.02, 0.21]]}, {"site": "Ta", "mean": 1.19, "tensor": [[1.19, 0, 0], [0, 1.19, 0], [0, 0, 1.2]]}, {"site": "Nb", "mean": 1.02, "tensor": [[1.03, 0, 0], [0, 1.03, 0], [0, 0, 1.01]]}, {"site": "Te1", "mean": -0.43, "tensor": [[-1.02, 0, 0.83], [0, 0.16, 0], [0.84, 0, -0.42]]}, {"site": "Te2", "mean": -0.47, "tensor": [[-1.04, 0, -0.82], [0, 0.1, 0], [-0.81, 0, -0.48]]}], "infrared_active_frequencies_cm-1": [59, 59, 65, 72, 95, 97, 106, 116, 139, 141, 145, 160, 168, 168, 173, 173, 173, 225, 227, 264, 266], "permittivity_that_each_adds": [0.0, 0.0, 0.0, 0.0, 0.05, 0.12, 0.02, 0.01, 0.01, 0.01, 0.0, 0.0, 0.0, 0.0, 0.0, 0.0, 0.0, 0.05, 0.02, 0.04, 0.02], "other_optical_frequencies_cm-1": [39, 65, 80, 106, 135, 135, 149, 168, 170, 173, 179, 190], "highest_polar_longitudinal_frequency_cm-1": 267}, "ground_state": {"method": "r²SCAN+rVV10", "program": "dft", "energy_above_hull_meV_per_atom": 0, "magnetic_order": "none"}, "notes_on_the_results": {"notes": ["The least direct gap is only 1.15 eV in r²SCAN+rVV10, whose gaps are usually too narrow, so the electronic permittivity and the figures that grow with it may be too large. In our tests r²SCAN's ε∞ was 7% above measurement in GaAs, but 29% in Cu₂O, whose band edge has d states.", "Of the 0.34 that the ions add to the mean permittivity, 0.12 comes from the vibration at 97 cm⁻¹ (kinetic energy 68% Te, 15% Cu and 12% Ta), 0.05 from that at 95 cm⁻¹ (64% Te, 17% Cu and 17% Ta) and 0.05 from that at 225 cm⁻¹ (48% Te, 41% Ta and 11% Cu). The polar vibrations' mean frequency, weighted by what each adds and taken over inverse squares, is 120 cm⁻¹.", "The lowest optical vibration's kinetic energy is 67% Te and 33% Cu, and the highest one's 65% Nb and 29% Te."]}, "run_times": {"this_property": ["r²SCAN+rVV10 finite-difference Γ-point phonons with their ground state (16 atoms, 54 k-points): 6.2 min on 4 vCPUs (AMD EPYC 9R45).", "r²SCAN DFPT permittivity and Born charges with their ground state (16 atoms, 54 k-points, further k-points of its own for the field's response): 69 s on 16 vCPUs (Intel Xeon).", "Together these used 43 vCPU-minutes."]}}